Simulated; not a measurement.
{"formula": "Rh2PtZn", "space_group": "Cm", "property": "orbital make-up of the electronic states", "method": {"name": "r²SCAN, with Löwdin's projections of the states", "program": "our DFT code", "known_error": "In our tests on 61 crystals, our DFT code and VASP agreed within 0.05 eV on a centre and 1 point on a share nine times in ten, but another choice of orbitals often changes a share by 10 to 60% of itself, and typically moves a centre by 0.1 eV, or by 0.3 for an early metal's d and 0.7 for a metal's p."}, "notes": ["Our DFT code projects the states on free atoms' orbitals, made orthogonal by Löwdin's method, and our own script averages over energy, so counts and shares are approximate.", "A shell's centre is the mean energy of the middle 80% of its filled states, over all its element's atoms, and its marks are the means around their 10% and 90% points. Its count includes its share of the bonds, so a formally empty shell has one too.", "In our tests against measurement (in arXiv:1505.05245 and arXiv:2007.11150), r²SCAN put the d states of Zn and Cd 1.6 to 3.2 eV too high.", "Energies are from the Fermi level, and states are counted down to −12 eV, or −17 for Zn 3d. A shell may have gaps between its marks, so its centre is a mean and needn't be a level. Weight in a distant band can pull a mark far out, and the centre too.", "Densities of states are of both spins, and are converged to about 5%, except beside narrow peaks and in dips. Those at the Fermi level are averaged over about 0.1 eV, so beside a steep edge they take in its tail.", "The rest of the states lies in shells that aren't named, such as most elements' outer s, or in no orbital, as between the atoms. Most metals' empty p shells aren't projected on, so their neighbours' counts and shares take in part of that weight.", "These states are calculated without spin–orbit coupling, which would split Pt 5d."], "structure": {"cell": {"a": 8.944, "b": 2.734, "c": 4.672, "beta": 100.65}, "sites": [["Rh", "2a", 0, 0, 0], ["Rh", "2a", 0.2522, 0, 0.779], ["Pt", "2a", 0.4982, 0, 0.504], ["Zn", "2a", 0.7483, 0, 0.2689]], "relaxed_in": "r²SCAN", "starting_structure": "a calculated one from the Alexandria database"}, "values": {"filled_shells": {"Rh 4d": {"electrons_per_atom": 8.3, "centre_eV": -2.68, "lower_mark_eV": -5.4, "upper_mark_eV": -0.6}, "Pt 5d": {"electrons_per_atom": 9.0, "centre_eV": -3.7, "lower_mark_eV": -6.0, "upper_mark_eV": -1.1}, "Zn 3d": {"electrons_per_atom": 10.0, "centre_eV": -7.2, "lower_mark_eV": -7.5, "upper_mark_eV": -6.1}}, "states_at_the_fermi_level_per_eV_per_atom": 0.82, "mean_states_per_eV_per_atom_in_ranges_from_the_fermi_level": {"−1.5 to 0 eV": 1.12, "−0.3 to 0 eV": 0.96, "0 to 0.3 eV": 0.83, "0 to 1.5 eV": 0.6}, "shares_at_the_fermi_level_percent": {"Rh 4d": 73, "Pt 5d": 19, "the rest": 8}, "states_at_the_fermi_level_per_eV_per_atom_of_its_element": {"Rh 4d": 1.19, "Pt 5d": 0.61, "Zn 3d": 0.016}}, "ground_state": {"method": "r²SCAN", "program": "our DFT code", "energy_above_hull_meV_per_atom": 70, "magnetic_order": "none"}, "notes_on_the_results": {"notes": ["Within 1.5 eV of the Fermi level the density of states, per eV and atom and averaged over about 0.1 eV, is highest (1.32) at −0.95 eV. Within 1.5 eV of the Fermi level it is lowest (0.32) at the upper end of that range."]}, "run_times": {"this_property": ["Our DFT code, r²SCAN single point with density of states (4 atoms, 1,568 k-points, 8,750-point k-mesh for the density of states): 78 s on 16 vCPUs (Intel Xeon)."]}}